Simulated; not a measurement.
{"formula": "HfNbMnFe", "space_group": "P4mm", "property": "orbital make-up of the electronic states", "method": {"name": "r²SCAN, with Löwdin's projections of the states", "program": "our DFT code", "known_error": "In our tests on 61 crystals, our DFT code and VASP agreed within 0.05 eV on a centre and 1 point on a share nine times in ten, but another choice of orbitals often changes a share by 10 to 60% of itself, and typically moves a centre by 0.1 eV, or by 0.3 for an early metal's d and 0.7 for a metal's p."}, "notes": ["Our DFT code projects the states on free atoms' orbitals, made orthogonal by Löwdin's method, and our own script averages over energy, so counts and shares are approximate.", "A shell's centre is the mean energy of the middle 80% of its filled states, over all its element's atoms, and its marks are the means around their 10% and 90% points. Its count includes its share of the bonds, so a formally empty shell has one too.", "Energies are from the Fermi level, and states are counted down to −12 eV, or −17 for Hf 5d and Nb 4d. A shell may have gaps between its marks, so its centre is a mean and needn't be a level. Weight in a distant band can pull a mark far out, and the centre too.", "Densities of states are of both spins, and are converged to about 5%, except beside narrow peaks and in dips. Those at the Fermi level are averaged over about 0.1 eV, so beside a steep edge they take in its tail.", "The rest of the states lies in shells that aren't named, such as most elements' outer s, or in no orbital, as between the atoms. Most metals' empty p shells aren't projected on, so their neighbours' counts and shares take in part of that weight.", "These states are calculated without spin–orbit coupling, which would split Hf 5d.", "The remaining notes are on the crystal's structure and ground state.", "r²SCAN puts the magnetic metals Cr, Fe and Co too low in energy beside many of their compounds, so one that has been made can seem unstable, most of all where that element is among its competing phases.", "r²SCAN can give a metal moments that are too large, or that the real one lacks, and can choose the wrong order."], "structure": {"cell": {"a": 3.101, "c": 6.18}, "sites": [["Hf", "1a", 0, 0, 0], ["Nb", "1a", 0, 0, 0.4971], ["Mn", "1b", 0.5, 0.5, 0.2625], ["Fe", "1b", 0.5, 0.5, 0.7392]], "relaxed_in": "r²SCAN", "starting_structure": "a calculated one from the Alexandria database"}, "values": {"filled_shells": {"Hf 5d": {"electrons_per_atom": 3.2, "centre_eV": -2.29, "lower_mark_eV": -4.1, "upper_mark_eV": -0.8}, "Nb 4d": {"electrons_per_atom": 4.3, "centre_eV": -2.59, "lower_mark_eV": -4.2, "upper_mark_eV": -1.0}, "Mn 3d": {"electrons_per_atom": 6.0, "centre_eV": -1.5, "lower_mark_eV": -3.1, "upper_mark_eV": -0.5}, "Fe 3d": {"electrons_per_atom": 6.9, "centre_eV": -1.79, "lower_mark_eV": -3.3, "upper_mark_eV": -0.6}}, "states_at_the_fermi_level_per_eV_per_atom": 0.27, "mean_states_per_eV_per_atom_in_ranges_from_the_fermi_level": {"−1.5 to 0 eV": 1.46, "−0.3 to 0 eV": 0.49, "0 to 0.3 eV": 0.28, "0 to 1.5 eV": 0.71}, "shares_at_the_fermi_level_percent": {"Fe 3d": 25, "Mn 3d": 19, "Nb 4d": 18, "Hf 5d": 16, "the rest": 22}, "states_at_the_fermi_level_per_eV_per_atom_of_its_element": {"Hf 5d": 0.18, "Nb 4d": 0.19, "Mn 3d": 0.21, "Fe 3d": 0.27}}, "ground_state": {"method": "r²SCAN", "program": "our DFT code", "energy_above_hull_meV_per_atom": 144, "magnetic_order": "antiferromagnetic"}, "notes_on_the_results": {"notes": ["Within 1.5 eV of the Fermi level the density of states, per eV and atom and averaged over about 0.1 eV, is highest (2.30) at −1.05 eV. It stays above half of that from −2.63 to −0.58 eV, which reaches beyond those 1.5 eV. Within 1.5 eV of the Fermi level it is lowest (0.26) at +0.15 eV."]}, "run_times": {"this_property": ["Our DFT code, r²SCAN single point with density of states (8 atoms, 363 k-points, 2,646-point k-mesh for the density of states, spin-polarised): 54 s on 16 vCPUs (AMD EPYC)."]}}